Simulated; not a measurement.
{"formula": "Pd4Au3Sb2", "space_group": "C2/m", "property": "electric field gradients and quadrupole couplings", "method": {"name": "r²SCAN", "program": "our DFT code", "known_error": "These runs use's own PAW data, which differ from the ground state's."}, "notes": ["The gradients are for atoms at rest. Vzz is the tensor's principal value of largest size. A coupling is the size of eQVzz/h, for the isotope's tabulated quadrupole moment Q (Stone, IAEA, INDC(NDS)-0833, 2021). A site's number counts its element's sites in the structure's order.", "Spin–orbit coupling is left out, which can move the gradients at and beside Au and Sb. In our tests it moved some heavy elements' by next to nothing, and Bi's in Bi₂Se₃ by over half."], "caution": "Some of these results are doubtful; see the notes after them.", "values": {"sites": {"Pd1": {"Vzz_1e21_V_per_m2": -4.84, "asymmetry": 0.01, "isotope": "105Pd", "quadrupole_coupling_size_MHz": 77.3, "highest_NQR_line_MHz": 23.2}, "Pd2": {"Vzz_1e21_V_per_m2": -0.51, "asymmetry": 0.06, "isotope": "105Pd", "quadrupole_coupling_size_MHz": 8.19, "highest_NQR_line_MHz": 2.45}, "Au1": {"Vzz_1e21_V_per_m2": -2.25, "asymmetry": 0.13, "Vzz_axis": "along c (towards a neighbouring Pd)", "isotope": "197Au", "quadrupole_coupling_size_MHz": 29.8, "highest_NQR_line_MHz": 14.9}, "Au2": {"Vzz_1e21_V_per_m2": 11.9, "asymmetry": 0.0, "Vzz_axis": "along c (along its bonds to Pd and Sb)", "isotope": "197Au", "quadrupole_coupling_size_MHz": 158, "highest_NQR_line_MHz": 79.0}, "Sb": {"Vzz_1e21_V_per_m2": 13.1, "asymmetry": 0.01, "isotope": "121Sb", "quadrupole_coupling_size_MHz": 173, "highest_NQR_line_MHz": 51.8}}}, "structure": {"cell": {"a": 7.863, "b": 4.557, "c": 8.741, "beta": 90.25}, "sites": [["Pd", "4i", 0, 0, 0.6734], ["Pd", "4i", 0.3337, 0, 0.8736], ["Au", "2a", 0, 0, 0], ["Au", "4i", 0.3331, 0, 0.5395], ["Sb", "4i", 0.333, 0, 0.209]], "relaxed_in": "r²SCAN", "starting_structure": "a calculated one from the Alexandria database"}, "ground_state": {"method": "r²SCAN", "program": "our DFT code", "energy_above_hull_meV_per_atom": 81, "magnetic_order": "none"}, "notes_on_the_results": {"notes": ["At Au1, a coarser mesh of k-points changes the gradient by 5%.", "By Löwdin's projections in our DFT code, Au1's d orbitals hold 9.74 electrons, and dxy + dx²−y² − (dxz + dyz)/2 − dz² is 0.00, with z along the axis of Vzz; Au2's d orbitals hold 9.73 electrons, and dxy + dx²−y² − (dxz + dyz)/2 − dz² is +0.02, with z along the axis of Vzz. These counts move charge from anions to cations, so they compare only between sites with like neighbours, and to about 0.03 electron. A positive imbalance makes Vzz more positive, but uneven p orbitals, which aren't counted, often outweigh it.", "The gradient at Pd1 and Pd2 is what is left of large parts that cancel. In our repeats of gradients over 0.3 × 10²¹ V/m² that passed our other checks, our DFT code's and VASP's sizes differed by over a quarter at 3 of 36 sites of Pd.", "The gradient at Au1 and Au2 is less sure than the known error says. Those of linear gold(I) were 11 to 38% too small, and those of square-planar gold(III) up to 1.9 mm/s off, most of all where the measured one is near zero.", "At Pd1, Pd2 and Sb, a coarser mesh of k-points may change the gradient by up to a quarter, or by 0.04 × 10²¹ V/m² where it is small.", "The remaining notes are on the crystal's structure and ground state.", "The crystal's structure is within 0.1 Å of space group P-3m1."]}, "run_times": {"this_property": ["Our DFT code, r²SCAN single point with electric field gradients (9 atoms, 2,592 k-points): 55 s on 16 vCPUs (Intel Xeon).", "Our DFT code, r²SCAN single point with electric field gradients on a coarser k-mesh as a check (9 atoms, 1,200 k-points): 73 s on 4 vCPUs (Intel Xeon).", "Our DFT code, r²SCAN single point (9 atoms, 605 k-points): 17 s on 16 vCPUs (AMD EPYC).", "Together these used 24 vCPU-minutes."]}}